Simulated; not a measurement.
{"formula": "Ta5Ge3", "space_group": "I4/mcm", "property": "shifts of the vibrations at Γ with pressure", "method": {"name": "harmonic modes at Γ, from force constants by perturbation theory in r²SCAN, in cells with 2% less and more volume, with the shape and atoms relaxed", "program": "The DFT code, with our own scripts for the modes and their slopes", "known_error": "In our only test on a metal, Sb, the slope was nearly twice the measured one, while in 14 insulators without moments, half of 62 measured slopes, all under 10 cm⁻¹ per GPa, were met within 0.4."}, "notes": ["A Grüneisen parameter is −d ln ν/d ln V, and a slope is that times the frequency over the bulk modulus, both at zero pressure and 0 K.", "In our tests, two codes' Grüneisen parameters differed by up to 0.15 for lines above 170 cm⁻¹, and mostly by up to 0.4 for those from 90 to 150, and none under 90 was compared. For a line near 90 cm⁻¹ that pressure softens fast, they were −5.9 and −4.4.", "The k-points can move a metal's low modes far: in our tests a denser mesh raised one by half in one metal, and made a large imaginary one real in another.", "The values leave out spin–orbit coupling."], "caution": "Some of these results are doubtful; see the notes after them.", "values": {"highest_mode_slope_cm-1_per_GPa": 2.6, "highest_mode_gruneisen_parameter": 1.89, "least_gruneisen_parameter_of_modes_from_50_cm-1": 1.3, "modes": [{"frequency_cm-1": 70, "symmetry": "Eg", "allowed_in": "Raman", "gruneisen_parameter": 1.9, "slope_cm-1_per_GPa": 0.7, "kinetic_energy_and_motion": "Ta 77%, Ge 23%"}, {"frequency_cm-1": 88, "symmetry": "B1g", "allowed_in": "Raman", "gruneisen_parameter": 1.3, "slope_cm-1_per_GPa": 0.6, "kinetic_energy_and_motion": "Ta 79%, Ge 21%"}, {"frequency_cm-1": 101, "symmetry": "Eu", "allowed_in": "infrared", "gruneisen_parameter": 1.5, "slope_cm-1_per_GPa": 0.8, "kinetic_energy_and_motion": "Ta 79%, Ge 21%"}, {"frequency_cm-1": 101, "symmetry": "A2u", "allowed_in": "infrared", "gruneisen_parameter": 2.4, "slope_cm-1_per_GPa": 1.2, "kinetic_energy_and_motion": "Ta 83%, Ge 17%"}, {"frequency_cm-1": 103, "symmetry": "Eg", "allowed_in": "Raman", "gruneisen_parameter": 2.4, "slope_cm-1_per_GPa": 1.2, "kinetic_energy_and_motion": "Ta 97%"}, {"frequency_cm-1": 103, "symmetry": "B1u", "allowed_in": "neither Raman nor infrared", "gruneisen_parameter": 2.7, "slope_cm-1_per_GPa": 1.3, "kinetic_energy_and_motion": "Ta 66%, Ge 34%"}, {"frequency_cm-1": 120, "symmetry": "A1u", "allowed_in": "neither Raman nor infrared", "gruneisen_parameter": 3.4, "slope_cm-1_per_GPa": 1.9, "kinetic_energy_and_motion": "Ta 100%"}, {"frequency_cm-1": 120, "symmetry": "B2u", "allowed_in": "neither Raman nor infrared", "gruneisen_parameter": 1.6, "slope_cm-1_per_GPa": 0.9, "kinetic_energy_and_motion": "Ta 100%"}, {"frequency_cm-1": 120, "symmetry": "A2g", "allowed_in": "neither Raman nor infrared", "gruneisen_parameter": 1.7, "slope_cm-1_per_GPa": 1.0, "kinetic_energy_and_motion": "Ta 93%"}, {"frequency_cm-1": 128, "symmetry": "Eg", "allowed_in": "Raman", "gruneisen_parameter": 2.1, "slope_cm-1_per_GPa": 1.3, "kinetic_energy_and_motion": "Ta 76%, Ge 24%"}, {"frequency_cm-1": 128, "symmetry": "Eu", "allowed_in": "infrared", "gruneisen_parameter": 1.8, "slope_cm-1_per_GPa": 1.1, "kinetic_energy_and_motion": "Ta 89%"}, {"frequency_cm-1": 131, "symmetry": "A1g", "allowed_in": "Raman", "gruneisen_parameter": 1.6, "slope_cm-1_per_GPa": 1.0, "kinetic_energy_and_motion": "Ta 87%"}, {"frequency_cm-1": 137, "symmetry": "A2g", "allowed_in": "neither Raman nor infrared", "gruneisen_parameter": 1.4, "slope_cm-1_per_GPa": 0.9, "kinetic_energy_and_motion": "Ta 95%"}, {"frequency_cm-1": 140, "symmetry": "B1g", "allowed_in": "Raman", "gruneisen_parameter": 1.6, "slope_cm-1_per_GPa": 1.1, "kinetic_energy_and_motion": "Ta 95%"}, {"frequency_cm-1": 140, "symmetry": "B2g", "allowed_in": "Raman", "gruneisen_parameter": 1.8, "slope_cm-1_per_GPa": 1.2, "kinetic_energy_and_motion": "Ta 100%"}, {"frequency_cm-1": 146, "symmetry": "A2u", "allowed_in": "infrared", "gruneisen_parameter": 2.2, "slope_cm-1_per_GPa": 1.6, "kinetic_energy_and_motion": "Ge 72%, Ta 28%; stretches Ta–Ge"}, {"frequency_cm-1": 146, "symmetry": "Eu", "allowed_in": "infrared", "gruneisen_parameter": 2.1, "slope_cm-1_per_GPa": 1.4, "kinetic_energy_and_motion": "Ta 99%"}, {"frequency_cm-1": 147, "symmetry": "B2g", "allowed_in": "Raman", "gruneisen_parameter": 2.2, "slope_cm-1_per_GPa": 1.6, "kinetic_energy_and_motion": "Ta 94%"}, {"frequency_cm-1": 153, "symmetry": "B1u", "allowed_in": "neither Raman nor infrared", "gruneisen_parameter": 2.7, "slope_cm-1_per_GPa": 2.0, "kinetic_energy_and_motion": "Ge 66%, Ta 34%; stretches Ta–Ge"}, {"frequency_cm-1": 154, "symmetry": "A1g", "allowed_in": "Raman", "gruneisen_parameter": 2.2, "slope_cm-1_per_GPa": 1.6, "kinetic_energy_and_motion": "Ta 96%"}, {"frequency_cm-1": 160, "symmetry": "Eu", "allowed_in": "infrared", "gruneisen_parameter": 1.8, "slope_cm-1_per_GPa": 1.4, "kinetic_energy_and_motion": "Ta 100%"}, {"frequency_cm-1": 173, "symmetry": "Eg", "allowed_in": "Raman", "gruneisen_parameter": 1.8, "slope_cm-1_per_GPa": 1.5, "kinetic_energy_and_motion": "Ge 60%, Ta 40%; stretches Ta–Ge"}, {"frequency_cm-1": 179, "symmetry": "A2u", "allowed_in": "infrared", "gruneisen_parameter": 1.68, "slope_cm-1_per_GPa": 1.4, "kinetic_energy_and_motion": "Ge 91%"}, {"frequency_cm-1": 226, "symmetry": "B2g", "allowed_in": "Raman", "gruneisen_parameter": 1.68, "slope_cm-1_per_GPa": 1.8, "kinetic_energy_and_motion": "Ta 50%, Ge 50%"}, {"frequency_cm-1": 228, "symmetry": "A2g", "allowed_in": "neither Raman nor infrared", "gruneisen_parameter": 1.35, "slope_cm-1_per_GPa": 1.5, "kinetic_energy_and_motion": "Ge 95%; stretches Ta–Ge"}, {"frequency_cm-1": 232, "symmetry": "Eg", "allowed_in": "Raman", "gruneisen_parameter": 1.61, "slope_cm-1_per_GPa": 1.8, "kinetic_energy_and_motion": "Ge 90%; stretches Ta–Ge"}, {"frequency_cm-1": 241, "symmetry": "Eu", "allowed_in": "infrared", "gruneisen_parameter": 1.51, "slope_cm-1_per_GPa": 1.8, "kinetic_energy_and_motion": "Ge 84%, Ta 16%; stretches Ta–Ge"}, {"frequency_cm-1": 249, "symmetry": "Eu", "allowed_in": "infrared", "gruneisen_parameter": 1.65, "slope_cm-1_per_GPa": 2.0, "kinetic_energy_and_motion": "Ge 86%; stretches Ta–Ge"}, {"frequency_cm-1": 252, "symmetry": "B1g", "allowed_in": "Raman", "gruneisen_parameter": 1.46, "slope_cm-1_per_GPa": 1.8, "kinetic_energy_and_motion": "Ge 74%, Ta 26%; stretches Ta–Ge"}, {"frequency_cm-1": 262, "symmetry": "A1g", "allowed_in": "Raman", "gruneisen_parameter": 1.64, "slope_cm-1_per_GPa": 2.1, "kinetic_energy_and_motion": "Ge 84%, Ta 16%; stretches Ta–Ge"}, {"frequency_cm-1": 265, "symmetry": "Eu", "allowed_in": "infrared", "gruneisen_parameter": 1.63, "slope_cm-1_per_GPa": 2.1, "kinetic_energy_and_motion": "Ge 77%, Ta 23%; stretches Ta–Ge"}, {"frequency_cm-1": 277, "symmetry": "B2g", "allowed_in": "Raman", "gruneisen_parameter": 1.8, "slope_cm-1_per_GPa": 2.4, "kinetic_energy_and_motion": "Ta 56%, Ge 44%; stretches Ta–Ge"}, {"frequency_cm-1": 291, "symmetry": "A2g", "allowed_in": "neither Raman nor infrared", "gruneisen_parameter": 1.89, "slope_cm-1_per_GPa": 2.6, "kinetic_energy_and_motion": "Ge 93%; stretches Ge–Ge and Ta–Ge"}], "bulk_modulus_GPa": 208, "percent_change_of_axes_for_1_percent_of_volume": {"a": 0.29, "c": 0.41}}, "structure": {"cell": {"a": 10.106, "c": 5.16}, "sites": [["Ta", "4b", 0, 0.5, 0.25], ["Ta", "16k", 0.0745, 0.2231, 0], ["Ge", "4a", 0, 0, 0.25], ["Ge", "8h", 0.1667, 0.6667, 0]], "relaxed_in": "r²SCAN", "starting_structure": "a calculated one from the Materials Project"}, "ground_state": {"method": "r²SCAN", "program": "dft", "energy_above_hull_meV_per_atom": 21, "magnetic_order": "none"}, "notes_on_the_results": {"notes": ["If it's really a metal, free electrons largely hide the infrared lines.", "A separate calculation of its harmonic spectrum, by frozen waves, found no imaginary mode at its own wavevectors.", "The remaining notes are on the crystal's structure and ground state.", "The crystal lies 21 meV per atom above another structure of this formula, one from our own calculations in space group I4/mcm too but with its atoms arranged differently.", "Spin–orbit coupling takes the ground state's density of states at the Fermi level from 0.41 to 0.32 per eV per atom."]}, "run_times": {"this_property": ["r²SCAN relaxation in a fixed cell, 5 runs (16 atoms, 360 k-points): from 11 s (1 step) to 30 s (4 steps) on 16 vCPUs (AMD EPYC), summing to 90 s.", "r²SCAN DFPT Γ-point phonons with their ground state, 3 runs (16 atoms, 360 k-points): 27 to 32 min each on 16 vCPUs (AMD EPYC), summing to 88 min.", "Together these used 24 vCPU-hours."]}}